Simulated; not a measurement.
{"formula": "ZrMn6Ga6", "space_group": "Imm2", "property": "electric field gradients and quadrupole couplings", "method": {"name": "r²SCAN", "program": "dft", "known_error": "In our tests on 74 crystals, none a known magnet or with a U, 83 quadrupole couplings lay typically 10% from the measured ones, but small ones can be far off, and in four salts with nearly degenerate d orbitals Fe's Mössbauer splittings were mostly 1.6 to 3 times too large."}, "notes": ["The gradients are for atoms at rest. Vzz is the tensor's principal value of largest size. A coupling is the size of eQVzz/h, for the isotope's tabulated quadrupole moment Q (Stone, IAEA, INDC(NDS)-0833, 2021). A site's number counts its element's sites in the structure's order.", "The gradients are those of the magnetic state, whose order, uneven filling of the orbitals or slight distortion can give a site a gradient or an asymmetry that the structure's symmetry forbids. Where it makes a site's atoms differ, the largest is given. An NQR line leaves out the hyperfine field of that order, which would split it.", "The remaining notes are on the crystal's structure and ground state.", "r²SCAN can give a metal moments that are too large, or that the real one lacks, and can choose the wrong order.", "r²SCAN's large moments on Mn made several metals' volumes over 5% too large in our tests."], "caution": "Some of these results are doubtful; see the notes after them.", "structure": {"cell": {"a": 8.488, "b": 8.919, "c": 5.186}, "sites": [["Zr", "2a", 0, 0, 0], ["Mn", "4c", 0.2468, 0, 0.4933], ["Mn", "8e", 0.2453, 0.2535, 0.228], ["Ga", "4c", 0.3412, 0, 0.0095], ["Ga", "4d", 0, 0.1648, 0.4872], ["Ga", "4d", 0, 0.3437, 0.9578]], "relaxed_in": "r²SCAN", "starting_structure": "a calculated one from the Open Quantum Materials Database"}, "values": {"sites": {"Zr": {"Vzz_1e21_V_per_m2": 3.75, "asymmetry": 0.26, "isotope": "91Zr", "quadrupole_coupling_size_MHz": 16.0, "highest_NQR_line_MHz": 4.73}, "Mn1": {"Vzz_1e21_V_per_m2": -5.11, "asymmetry": 0.56, "isotope": "55Mn", "quadrupole_coupling_size_MHz": 40.8, "highest_NQR_line_MHz": 11.6}, "Mn2": {"Vzz_1e21_V_per_m2": -5.89, "asymmetry": 0.49, "isotope": "55Mn", "quadrupole_coupling_size_MHz": 47.0, "highest_NQR_line_MHz": 13.5}, "Ga1": {"Vzz_1e21_V_per_m2": -0.37, "asymmetry": 0.17, "Vzz_axis": "at 36° to its shortest bond (to Mn)", "isotope": "69Ga", "quadrupole_coupling_size_MHz": 1.52, "highest_NQR_line_MHz": 0.763}, "Ga2": {"Vzz_1e21_V_per_m2": -8.88, "asymmetry": 0.91, "Vzz_axis": "along a", "isotope": "69Ga", "quadrupole_coupling_size_MHz": 36.7, "highest_NQR_line_MHz": 20.8}, "Ga3": {"Vzz_1e21_V_per_m2": -11.3, "asymmetry": 0.8, "Vzz_axis": "along a", "isotope": "69Ga", "quadrupole_coupling_size_MHz": 46.8, "highest_NQR_line_MHz": 25.8}}}, "ground_state": {"method": "r²SCAN", "program": "dft", "energy_above_hull_meV_per_atom": 43, "magnetic_order": "antiferromagnetic"}, "notes_on_the_results": {"notes": ["At Ga1, a coarser mesh of k-points changes the gradient by 10%.", "By Löwdin's projections, Ga1's p orbital along the axis of Vzz holds 0.80 electrons, and the two across it 0.83 each on average; Ga2's p orbital along the axis of Vzz holds 1.03 electrons, and the two across it 0.79 each on average; Ga3's p orbital along the axis of Vzz holds 1.02 electrons, and the two across it 0.72 each on average. These counts move charge from anions to cations, so they compare only between sites with like neighbours, and to about 0.03 electron. In our tests such counts followed large changes of a gradient, but not always those of about 10%.", "At Zr, Mn1 and Mn2, a coarser mesh of k-points may change the gradient by up to a quarter, or by 0.04 × 10²¹ V/m² where it is small.", "Where the asymmetry is near 1, Vzz's sign and axis say little.", "The remaining notes are on the crystal's structure and ground state.", "The crystal's relaxation began in space group Immm with 13 atoms in the primitive cell, and didn't keep that symmetry."]}, "run_times": {"this_property": ["r²SCAN single point with electric field gradients, 2 runs (26 atoms, spin-polarised): 75 s (144 k-points) and 1.9 min (240 k-points) on 16 vCPUs (AMD EPYC).", "r²SCAN single point (26 atoms, 224 k-points, spin-polarised): 2.5 min on 16 vCPUs (AMD EPYC).", "Together these used 89 vCPU-minutes."]}}